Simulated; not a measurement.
{"series": "Selective deposition: Mo(cht)(CO)₃ [tricarbonyl(cycloheptatriene)molybdenum], after each inhibitor, on two surfaces. The first is bare TiN(100), and the second is amorphous Al₂O₃ with 7.2 OH per nm²", "what_changes": "the inhibitor", "about": "These values are gathered from the members' own records, and the series may have further members that aren't given here. A pair of members is compared in the methods that have both. The methods disagree on it if two put it in opposite orders, each by more than any stated margin, and it's otherwise too close to tell if one is within that margin. Signs are counted likewise. A percentage is null where the mean size is within the margin. Agreement between methods doesn't show that they're right.", "quantities": [{"quantity": "the inhibitor's binding energy on the first clean surface less that on the second, in eV, which is negative where the first binds it more strongly", "methods_and_checks": ["Plane-wave PAW DFT, on periodic slabs. Learned potentials quenched any glass and proposed the poses and paths, and r²SCAN+rVV10 refined the lowest, so it gives the structures, bond lengths and charges. The other functionals' energies are single points on those structures, with hybrids only where the slab has a gap. A lower pose or path may exist, and only a few sorts of first reaction were searched. This method's transition states missed our check against measurements: r²SCAN+rVV10 put 18 of 19, mostly of small molecules on silicon and metals, lower against the gas than experiments do, and was off by 0.38 eV on average (76% of their mean size, or 3.7 decades in a rate at 250 °C), and rev-vdW-DF2 by 0.30 eV (59%). A second check judged r²SCAN+rVV10's mean errors by pass marks that we fixed beforehand. Its measurements are mostly of small molecules, and its desorptions mostly of weakly bound ones, near 200 K. The 55 free-energy barriers to desorption from metals were 22% off, mostly too high, which passes, but is no better than guessing one value for all (rev-vdW-DF2 was 30% off, mostly too low, and misses). Without Au and Ag r²SCAN+rVV10's error is 32%, which would miss. The 31 on bare oxides and graphite were 18% off, which passes (rev-vdW-DF2 was 29% off, and misses). The 20 prefactors of desorption were 1.5 decades off, mostly too high, which only just passes, but is no better than guessing one value for all. The 16 free-energy barriers to a first reaction on metals were 26% off, mostly too low, which misses (rev-vdW-DF2 was 26% off, mostly too low, and misses). The 14 free-energy barriers to a layer's decomposition on metals were 51% off, mostly too high, which misses, and is no better than guessing one value for all (rev-vdW-DF2 was 50% off, and misses). The worst was four times too high, in a perfect layer that left its fragments no free site, and 3 more layers gave no value. The 10 chances that a precursor reacts at a collision were 4.2 decades off, too high in 8, which misses, and is no better than guessing one value for all (rev-vdW-DF2 was 4.0 decades off, too high in 8, and misses). About half of those references are our estimates from the dose that saturates a face, whereas the calculation is for its best site. The 12 chances that H₂ or CH₄ reacts at a collision with a metal were 1.6 decades off, too high in 12, which passes (rev-vdW-DF2 was 1.0 decades off, too high in 10, and passes). The 43 full layers' densities were 27% off, which misses. On metals the outcome was right for 42 of 43 molecules that react on heating, and 18 of 27 that leave whole, which misses. Another 5 of its slowest cases hadn't ended. No rate was checked for a precursor of Mo, Ru or Hf, on a native oxide, or for any precursor on a layer. These are calculated steps on ideal slabs, and no forecast of whether or where a film grows, even where the methods agree. A rule that we built on such steps called 22 of 50 published cases of selective deposition rightly (44%), where always saying “no selectivity” gets 25."], "members": [{"member": "AcOH [acetic acid]", "note": "Its binding on TiN(100) has these doubts. The program warned of the electronic state or energy of the bound molecule (density in vacuum). Its binding on Al₂O₃ has these doubts. One of the face's protons moved to, or well towards, another atom under the bound molecule. The binding includes that, and no barrier to it was searched for.", "r²SCAN+rVV10": 0.29, "rev-vdW-DF2": 0.28, "optB88-vdW": 0.3}, {"member": "BuPO₃H₂ [butylphosphonic acid]", "note": "Its binding on TiN(100) has these doubts. The bound molecule's P has become five-fold, by a covalent bond to the face's N. The binding includes that addition, and no barrier to it was searched for.", "r²SCAN+rVV10": 0.81, "rev-vdW-DF2": 0.93, "optB88-vdW": 1.03}, {"member": "EtOH [ethanol]", "r²SCAN+rVV10": 0.28, "rev-vdW-DF2": 0.26, "optB88-vdW": 0.31}, {"member": "Hacac [acetylacetone (enol)]", "r²SCAN+rVV10": -0.75, "rev-vdW-DF2": -0.43, "optB88-vdW": -0.42}, {"member": "SiMe₂(NMe₂)₂ [bis(dimethylamino)dimethylsilane]", "r²SCAN+rVV10": -0.02, "rev-vdW-DF2": 0.09, "optB88-vdW": 0.17}, {"member": "SiMe₃(NMe₂) [(dimethylamino)trimethylsilane]", "r²SCAN+rVV10": -0.03, "rev-vdW-DF2": 0.06, "optB88-vdW": 0.11}, {"member": "aniline", "r²SCAN+rVV10": 0.1, "rev-vdW-DF2": 0.16, "optB88-vdW": 0.21}, {"member": "butanal", "note": "Its binding on Al₂O₃ has these doubts. One of the face's protons moved to, or well towards, another atom under the bound molecule. The binding includes that, and no barrier to it was searched for.", "r²SCAN+rVV10": -0.39, "rev-vdW-DF2": -0.15, "optB88-vdW": -0.2}, {"member": "hexyne [3-hexyne]", "note": "Its binding on Al₂O₃ has these doubts. One of the face's protons moved to, or well towards, another atom under the bound molecule. The binding includes that, and no barrier to it was searched for.", "r²SCAN+rVV10": -0.3, "rev-vdW-DF2": -0.05, "optB88-vdW": -0.05}, {"member": "pyridine", "note": "Its binding on Al₂O₃ has these doubts. One of the face's protons moved to, or well towards, another atom under the bound molecule. The binding includes that, and no barrier to it was searched for.", "r²SCAN+rVV10": 0.13, "rev-vdW-DF2": 0.4, "optB88-vdW": 0.41}], "agreement": {"margin": 0.05, "all methods": {"on_each_member's_sign": {"agree": 7, "disagree": 0, "too_close_to_tell": 3}, "on_each_pair's_order": {"agree": 39, "disagree": 2, "too_close_to_tell": 4}}, "rev-vdW-DF2 against r²SCAN+rVV10": {"on_each_member's_sign": {"agree": 7, "disagree": 0, "too_close_to_tell": 3}, "on_each_pair's_order": {"agree": 40, "disagree": 2, "too_close_to_tell": 3}, "mean_difference": 0.143, "mean_absolute_difference_as_percent_of_the_mean_size": 48.1, "mean_absolute_difference_in_changes_between_members_as_percent_of_their_mean_size": 28.8}, "optB88-vdW against r²SCAN+rVV10": {"on_each_member's_sign": {"agree": 7, "disagree": 0, "too_close_to_tell": 3}, "on_each_pair's_order": {"agree": 39, "disagree": 2, "too_close_to_tell": 4}, "mean_difference": 0.175, "mean_absolute_difference_as_percent_of_the_mean_size": 56.5, "mean_absolute_difference_in_changes_between_members_as_percent_of_their_mean_size": 25.0}}}]}